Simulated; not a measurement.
{"formula": "C6H9BrN4O", "space_group": "P-1", "property": "refractive index and optical absorption", "method": {"name": "r²SCAN+rVV10 by independent particles, moved to HSE06's gap, without excitons, local fields, phonons or spin–orbit coupling", "program": "dft", "known_error": "In our tests on three crystals of molecules or rare-gas atoms the refractive index was 6 to 9% too high, partly because their relaxed cells are denser than the measured ones."}, "notes": ["Local fields, which are strong in a molecule or a molecular ion, would lower the index most along its bonds, and can halve the birefringence, though they hardly changed a carbonate's.", "The onsets rest on HSE06's gap, which is too narrow in such crystals, and leave out excitons, which lower a real edge and so take back much of that error, or reverse it. In our two tests, that gap lay 0.3 and 0.4 eV above the measured edge of absorption.", "Coordinates of k are in the reciprocal axes of the conventional cell.", "The remaining notes are on the crystal's structure and ground state.", "In a crystal of molecules, the gap in r²SCAN+rVV10 was typically 35 to 45% narrower than by G₀W₀ in our tests."], "structure": {"cell": {"a": 6.903, "b": 8.497, "c": 8.927, "alpha": 112.14, "beta": 111.05, "gamma": 97.1}, "sites": [["C", "2i", 0.2305, 0.2799, 0.4116], ["C", "2i", 0.2318, 0.5814, 0.287], ["C", "2i", 0.2455, 0.5971, 0.4522], ["C", "2i", 0.2474, 0.4594, 0.5098], ["C", "2i", 0.2564, 0.774, 0.5478], ["C", "2i", 0.2663, 0.4748, 0.6753], ["H", "2i", 0.2137, 0.2117, 0.2759], ["H", "2i", 0.24, 0.7776, 0.1898], ["H", "2i", 0.2231, 0.4687, 0.1723], ["H", "2i", 0.2288, 0.9064, 0.0078], ["H", "2i", 0.2433, 0.9882, 0.4688], ["H", "2i", 0.2637, 0.8458, 0.6796], ["H", "2i", 0.2606, 0.2743, 0.7641], ["H", "2i", 0.2778, 0.5855, 0.7923], ["H", "2i", 0.4297, 0.8382, 0.0504], ["O", "2i", 0.2796, 0.8139, 0.0355], ["N", "2i", 0.2338, 0.7388, 0.2871], ["N", "2i", 0.2393, 0.193, 0.5096], ["N", "2i", 0.2498, 0.8557, 0.4449], ["N", "2i", 0.2624, 0.3144, 0.6695], ["Br", "2i", 0.2325, 0.1493, 0.944]], "relaxed_in": "r²SCAN+rVV10", "starting_structure": "a measured one from the Crystallography Open Database"}, "values": {"refractive_index_at_long_wavelengths": 1.74, "electronic_permittivity": 3.02, "refractive_index_at_589_nm": 1.77, "refractive_index_at_589_nm_by_polarisation": {"perpendicular to the bc plane": 1.55, "at 45° from c": 1.83, "at 23° from b": 1.92}, "birefringence_at_long_wavelengths": 0.339, "birefringence_at_589_nm": 0.373, "abbe_number": 28, "onset_of_direct_absorption_at_1_per_μm_eV": 4.39, "onset_above_band_gap_eV": 0.03, "onset_of_direct_absorption_at_10_per_μm_eV": 5.23, "direct_absorption_at_589_nm_per_μm": 0, "efficiency_of_an_ideal_solar_cell_0.5_μm_thick_by_direct_absorption_percent": 0.0}, "ground_state": {"method": "r²SCAN+rVV10", "program": "dft", "energy_above_hull_meV_per_atom": 219, "magnetic_order": "none"}, "notes_on_the_results": {"notes": ["Every transition is moved up by 0.82 eV, which makes the least direct gap 4.38 eV, as in HSE06. The band gap in HSE06 is 4.36 eV, and without phonons nothing is absorbed between the two.", "The transition across r²SCAN+rVV10's least direct gap, at the zone-boundary point k = (0, 0.5, −0.5), is weak: its Kane energy 2|p|²/m is 0.13 eV, as a mean over polarisations. The first transition at that point whose mean Kane energy is 1 eV or more lies 1.10 eV higher.", "Some polarisation reaches 1 per μm at 4.38 eV, and at 5.22 eV all of them do, a spread of 0.84 eV. The first polarisation lies at 47° from a and the last at 28° from a, 57° apart.", "Up to 11 eV, the mean ε₂, smoothed by 0.1 eV, has 5 peaks, of which the lowest in energy and the most prominent are 3.6 at 5.7 eV, 3.0 at 6.9 eV, 2.3 at 7.7 eV and 2.5 at 10.2 eV.", "The remaining notes are on the crystal's structure and ground state.", "Its volume ends 6% smaller than in the measured structure from which it began. The calculation leaves out thermal and zero-point expansion."]}, "run_times": {"this_property": ["HSE06 single point with band energies (42 atoms, 18 k-points, bands at 6 k-points): 19 s on 16 vCPUs (AMD EPYC).", "r²SCAN+rVV10 single point with independent-particle optics (42 atoms, 45 k-points, 170 bands, k·p interpolation between the k-points): 26 s on 16 vCPUs (AMD EPYC).", "r²SCAN+rVV10 single point with independent-particle optics (42 atoms, 45 k-points, 1 k-point for the optics, 65 empty bands): 28 s on 16 vCPUs (AMD EPYC).", "Together these used 19 vCPU-minutes."]}}